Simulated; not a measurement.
{"formula": "CsCuTe", "space_group": "C2/m", "property": "refractive index and optical absorption", "method": {"name": "r²SCAN+rVV10 by independent particles, moved to HSE06's gap, without excitons, local fields, phonons or spin–orbit coupling", "program": "dft", "known_error": "In our tests on 54 crystals with direct gaps over 1.2 eV, it missed the refractive index measured below the gap by 3% on average, while Abbe numbers were about a quarter too high, and absorption near the edge was often only half the measured."}, "notes": ["If p, d or f levels of Te form a band edge, spin–orbit coupling mixes them, which can brighten a weak or forbidden transition, though not one that parity forbids, and can shrink the spread between polarisations.", "The onsets share the error of HSE06's gap. In our tests on 80 compounds of Cu or Ag, HSE06 missed the measured gap by 0.35 eV on average, and was usually too narrow.", "The remaining notes are on the crystal's structure and ground state.", "r²SCAN+rVV10 puts Cu's and Ag's filled d levels too high, so such a compound's gap is typically 0.6 to 1.1 eV too narrow, and can close."], "caution": "Some of these results are doubtful; see the notes after them.", "structure": {"cell": {"a": 14.39, "b": 4.357, "c": 6.713, "beta": 103.01}, "sites": [["Cs", "4i", 0.0966, 0, 0.2985], ["Cu", "4i", 0.2173, 0, 0.9199], ["Te", "4i", 0.3693, 0, 0.2176]], "relaxed_in": "r²SCAN+rVV10", "starting_structure": "a calculated one from the Open Quantum Materials Database"}, "values": {"refractive_index_at_long_wavelengths": 2.36, "electronic_permittivity": 5.58, "refractive_index_at_589_nm": 2.62, "refractive_index_at_589_nm_by_polarisation": {"at 33° from c": 2.22, "at 46° from a": 2.73, "along b": 2.85}, "birefringence_at_long_wavelengths": 0.41, "birefringence_at_589_nm": 0.636, "abbe_number": null, "onset_of_direct_absorption_at_1_per_μm_eV": 2.24, "onset_above_band_gap_eV": 0.61, "onset_of_direct_absorption_at_10_per_μm_eV": 2.79, "direct_absorption_at_589_nm_per_μm": 0.81, "efficiency_of_an_ideal_solar_cell_0.5_μm_thick_by_direct_absorption_percent": 18.9}, "ground_state": {"method": "r²SCAN+rVV10", "program": "dft", "energy_above_hull_meV_per_atom": 0, "magnetic_order": "none"}, "notes_on_the_results": {"notes": ["Every transition is moved up by 0.53 eV, which makes the least direct gap 1.68 eV, as in HSE06. The band gap in HSE06 is 1.64 eV, and without phonons nothing is absorbed between the two.", "The transition across r²SCAN+rVV10's least direct gap, at Γ, is weak: its Kane energy 2|p|²/m is 0.66 eV, as a mean over polarisations. The first transition at that point whose mean Kane energy is 1 eV or more lies 0.73 eV higher.", "Direct absorption that is under 1 per μm, but can still matter in a thick piece, begins at the least direct gap of 1.68 eV.", "Some polarisation reaches 1 per μm at 1.73 eV, and at 3.00 eV all of them do, a spread of 1.27 eV. The first polarisation lies along b and the last at 34° from c, 90° apart.", "Up to 9 eV, the mean ε₂, smoothed by 0.1 eV, has peaks of 6.3 at 4.2 eV and 7.1 at 5.1 eV.", "Light of 589 nm lies above the direct gap, so the index there is the real part of a complex one, which we haven't tested and which can change fast with the wavelength. The mean index rises by 0.2569 from 656 to 486 nm, for an Abbe number of 6.3, which doesn't count, since the crystal absorbs at or near those wavelengths.", "Sunlight (AM1.5G) offers 24.5 mA/cm² above the band gap of 1.64 eV, of which a film 500 nm thick on a mirror, with no reflection at its front, absorbs 15.5. With only the radiative loss of a perfect absorber with that gap, a film's efficiency would be 18.9%.", "Spin–orbit coupling, which is left out, narrows the least direct gap by 0.06 eV, and may move the onsets by as much.", "The remaining notes are on the crystal's structure and ground state.", "Only estimates put some other structures of this formula higher, so one may still be lower. They rest partly on a stored DFT result in the DFT code's r²SCAN, shifted by a fit to the scale of the DFT code's r²SCAN+rVV10, and partly on structures that a learned potential relaxed, and DFT didn't."]}, "run_times": {"this_property": ["HSE06 single point with band energies (6 atoms, 80 k-points, bands at 5 k-points): 20 s on 16 vCPUs (AMD EPYC).", "r²SCAN+rVV10 single point with independent-particle optics (6 atoms, 100 k-points, 80 bands, k·p interpolation between the k-points): 37 s on 4 vCPUs (AMD EPYC).", "r²SCAN+rVV10 single point with independent-particle optics (6 atoms, 100 k-points, 1 k-point for the optics, 11 empty bands): 19 s on 4 vCPUs (AMD EPYC).", "Together these used 9.1 vCPU-minutes."]}}